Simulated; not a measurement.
{"formula": "Na3CuSe2", "space_group": "R-3c", "property": "electric field gradients and quadrupole couplings", "method": {"name": "r²SCAN+rVV10", "program": "dft", "known_error": "In our tests on 74 crystals, 83 quadrupole couplings of various elements lay typically 10% from the measured ones, and within 25% four times in five, though small ones can be far off."}, "notes": ["The gradients are for atoms at rest. Vzz is the tensor's principal value of largest size. A coupling is the size of eQVzz/h, for the isotope's tabulated quadrupole moment Q (Stone, IAEA, INDC(NDS)-0833, 2021).", "The remaining notes are on the crystal's structure and ground state.", "r²SCAN+rVV10 puts Cu's and Ag's filled d levels too high, so such a compound's gap is typically 0.6 to 1.1 eV too narrow, and can close."], "values": {"sites": {"Na": {"Vzz_1e21_V_per_m2": 0.67, "asymmetry": 0.0, "isotope": "23Na", "quadrupole_coupling_size_MHz": 1.69, "highest_NQR_line_MHz": 0.844}, "Cu": {"Vzz_1e21_V_per_m2": -9.93, "asymmetry": 0.0, "Vzz_axis": "along c (towards a neighbouring Se)", "isotope": "63Cu", "quadrupole_coupling_size_MHz": 52.8, "highest_NQR_line_MHz": 26.4}, "Se": {"Vzz_1e21_V_per_m2": 9.41, "asymmetry": 0.0}}}, "structure": {"cell": {"a": 7.78, "c": 16.779}, "sites": [["Na", "18e", 0.2836, 0, 0.25], ["Cu", "6b", 0, 0, 0], ["Se", "12c", 0, 0, 0.1331]], "relaxed_in": "r²SCAN+rVV10", "starting_structure": "a calculated one from the Alexandria database"}, "ground_state": {"method": "r²SCAN+rVV10", "program": "dft", "energy_above_hull_meV_per_atom": 42, "magnetic_order": "none"}, "notes_on_the_results": {"notes": ["By Löwdin's projections, Cu's d orbitals hold 9.81 electrons, and dxy + dx²−y² − (dxz + dyz)/2 − dz² is +0.17, with z along the axis of Vzz. These counts move charge from anions to cations, so they compare only between sites with like neighbours, and to about 0.03 electron. A positive imbalance makes Vzz more positive, but uneven p orbitals, which aren't counted, often outweigh it."]}, "run_times": {"this_property": ["r²SCAN+rVV10 single point with electric field gradients (12 atoms, 175 k-points): 24 s on 4 vCPUs (Intel Xeon).", "r²SCAN+rVV10 single point (12 atoms, 175 k-points): 45 s on 4 vCPUs (Intel Xeon).", "Together these used 4.6 vCPU-minutes."]}}